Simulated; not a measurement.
{"formula": "ScHfPdAu", "space_group": "F-43m", "property": "plasma frequency and Fermi velocity", "method": {"name": "r²SCAN", "program": "The DFT code and BoltzTraP2 26.3.1", "known_error": "In our tests on 28 metals, its plasma frequencies missed the measured ones by 13% in the median and were mostly too high, most of all in the magnets Fe and FeSn, at 1.7 and 2.6 times the measured."}, "notes": ["BoltzTraP2 interpolated the bands from 256 irreducible k-points. The sums over the Fermi surface are at 300 K, without spin–orbit coupling. The plasma frequency is Drude's, unscreened. All electrons are taken to have one mean free path λ, which isn't calculated. Correlations that make electrons heavier are left out."], "structure": {"cell": {"a": 6.69}, "sites": [["Sc", "4a", 0, 0, 0], ["Hf", "4b", 0.5, 0.5, 0.5], ["Pd", "4c", 0.25, 0.25, 0.25], ["Au", "4d", 0.75, 0.75, 0.75]], "relaxed_in": "r²SCAN", "starting_structure": "a calculated one from the Alexandria database"}, "values": {"plasma_frequency_eV": 5.54, "rms_fermi_velocity_1e5_m_per_s": 5.4, "resistivity_times_mean_free_path_1e-16_ohm_m2": 9.01}, "ground_state": {"method": "r²SCAN", "program": "dft", "energy_above_hull_meV_per_atom": 91, "magnetic_order": "none"}, "notes_on_the_results": {"notes": ["On their own k-mesh, these sums have 0.75 states per eV and atom at the Fermi level."]}, "run_times": {"this_property": ["r²SCAN single point with band energies, 5 runs (4 atoms, 9×9×9 k-mesh): from 10 s (bands at 45 k-points) to 27 s (bands at 320 k-points) on 4 vCPUs (AMD EPYC), summing to 84 s.", "BoltzTraP2, band interpolation and Boltzmann transport, 3 runs (4 atoms, 4 bands): from 8 s (45 irreducible k-points) to 9 s (256 irreducible k-points) on 4 vCPUs (AMD EPYC), summing to 25 s.", "Together these used 7.3 vCPU-minutes."]}}